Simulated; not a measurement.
{"formula": "MnTiSe3", "space_group": "P2_1/m", "property": "effective masses", "method": {"name": "r²SCAN+rVV10 without spin–orbit coupling or phonons, as the bare bands' conductivity masses, averaged over each edge's carriers at 300 K", "program": "The DFT code and BoltzTraP2 26.3.1", "known_error": "We have no test on magnets, whose masses depend strongly on the functional."}, "notes": ["The layers lie in the ab plane.", "A carrier's mass is the harmonic mean over directions.", "The distance to the next band is the least at one k-point, among the states within 0.1 eV of the edge.", "The moments are held in their order, which a real crystal may have lost at 300 K. Another order, even of nearly the same energy, can halve or double a heavy mass.", "The remaining notes are on the crystal's structure and ground state.", "Without a U, the gap in r²SCAN+rVV10 of a compound with moments on an open d shell can be several times too narrow.", "r²SCAN+rVV10 can choose the wrong magnetic order, or give one to a crystal that really has none."], "caution": "Some of these results are doubtful; see the notes after them.", "structure": {"cell": {"a": 6.441, "b": 3.667, "c": 9.453, "beta": 102.85}, "sites": [["Mn", "2e", 0.1368, 0.25, 0.1823], ["Ti", "2e", 0.3275, 0.25, 0.8036], ["Se", "2e", 0.5278, 0.25, 0.3259], ["Se", "2e", 0.7385, 0.25, 0.0038], ["Se", "2e", 0.9754, 0.25, 0.661]], "relaxed_in": "r²SCAN+rVV10", "starting_structure": "a calculated one from the Alexandria database"}, "values": {"electron_mass_mₑ": 1.3, "electron_masses_by_direction_mₑ": {"along b": 0.56, "along c": 1.7, "normal to the bc plane": 33}, "electron_mass_within_layers_mₑ": 1.1, "electron_density_of_states_mass_mₑ": 2.0, "effective_density_of_conduction_states_at_300_K_per_cm3": 6.8e+19, "distance_to_the_next_conduction_band_of_its_spin_eV": 0.03, "hole_mass_mₑ": 1.5, "hole_masses_by_direction_mₑ": {"at 14° from [101]": 0.94, "along b": 1.8, "at 8° from [10−1]": 2.6}, "hole_mass_within_layers_mₑ": 1.6, "hole_density_of_states_mass_mₑ": 2.0, "effective_density_of_valence_states_at_300_K_per_cm3": 7.2e+19, "distance_to_the_next_valence_band_of_its_spin_eV": 0.13}, "ground_state": {"method": "r²SCAN+rVV10", "program": "dft", "energy_above_hull_meV_per_atom": 84, "magnetic_order": "antiferromagnetic"}, "notes_on_the_results": {"notes": ["The gap of these bands, 0.33 eV, is well under HSE06's, 0.94, but HSE06 can overstate the gaps of such compounds, so either may be the nearer.", "The real crystal may be a metal, without these band edges.", "The magnetic cell is twice as large as the crystal's primitive cell. That folds the bands, so the next band can be the same one, brought from another wavevector."]}, "run_times": {"this_property": ["r²SCAN+rVV10 single point with band energies, 6 runs (20 atoms, 216 k-points, spin-polarised): from 44 s (bands at 1 k-point) to 2.3 min (bands at 320 k-points) on 16 vCPUs, summing to 9.9 min.", "BoltzTraP2, band interpolation and Boltzmann transport (20 atoms, 14 bands, 414 irreducible k-points): 7 s on 4 vCPUs (AMD EPYC).", "Together these used 2.6 vCPU-hours."]}}